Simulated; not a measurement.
{"formula": "YMgPdZn", "space_group": "F-43m", "property": "Bader charges", "method": {"name": "r²SCAN, with Bader's analysis of the density", "program": "our DFT code", "known_error": "In our tests on over 100 crystals, our DFT code's and VASP's mean charges of an element differed by 0.01 e in the median, and by about 0.3 e at most, in perchlorates, where our DFT code's match a calculation with all the electrons."}, "notes": ["A Bader charge is not an oxidation state: in a salt it's usually smaller, and in an alloy it also counts how the atoms share the space.", "Our own script averages the atoms' charges, and gives any maximum of the density on a bond between two like atoms of a non-metal or metalloid to those atoms.", "Electrons between the atoms, as in an electride, count as an atom's unless the density has a maximum there."], "structure": {"cell": {"a": 6.763}, "sites": [["Y", "4a", 0, 0, 0], ["Mg", "4b", 0.5, 0.5, 0.5], ["Pd", "4c", 0.25, 0.25, 0.25], ["Zn", "4d", 0.75, 0.75, 0.75]], "relaxed_in": "r²SCAN", "starting_structure": "a calculated one from the Alexandria database"}, "values": {"mean_charges_e": {"Y": 1.6, "Mg": 1.51, "Pd": -1.95, "Zn": -1.17}, "mean_basin_volumes_Å3": {"Y": 15.4, "Mg": 6.7, "Pd": 30.4, "Zn": 24.9}}, "ground_state": {"method": "r²SCAN", "program": "our DFT code", "energy_above_hull_meV_per_atom": 64, "magnetic_order": "none"}, "run_times": {"this_property": ["Our DFT code, r²SCAN single point with Bader charges (4 atoms, 14×14×14 k-mesh): 12 s on 4 vCPUs (AMD EPYC)."]}}